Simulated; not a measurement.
{"formula": "K2ReO4", "space_group": "C2/m", "property": "refractive index and optical absorption", "method": {"name": "r²SCAN by independent particles, moved to HSE06's gap, without excitons, local fields, phonons or spin–orbit coupling", "program": "dft", "known_error": "We have no test on magnets, and in our tests on 54 other crystals with direct gaps over 1.2 eV, it missed the refractive index measured below the gap by 3% on average."}, "notes": ["In a magnet one shift for all transitions is crude, and those within an ion's own shell, which colour many such crystals, are missing. If p, d or f levels of Re form a band edge, spin–orbit coupling mixes them, which can brighten a weak or forbidden transition, though not one that parity forbids, and can shrink the spread between polarisations.", "Spin–orbit coupling, which is left out, may change the gap and this spectrum.", "The onsets share the error of HSE06's gap. We have no test on such magnets, and in our tests on 44 magnetic insulators of 3d metals HSE06 missed the measured gap by 0.7 eV on average.", "The remaining notes are on the crystal's structure and ground state.", "r²SCAN can choose the wrong magnetic order, or give one to a crystal that really has none."], "caution": "The crystal's structure or ground state is in some doubt; see the notes after the results.", "structure": {"cell": {"a": 12.606, "b": 6.147, "c": 7.409, "beta": 117.34}, "sites": [["K", "4i", 0.0115, 0, 0.235], ["K", "4i", 0.3448, 0, 0.2523], ["Re", "4i", 0.3226, 0, 0.769], ["O", "4i", 0.1632, 0, 0.6391], ["O", "4i", 0.4209, 0, 0.6566], ["O", "8j", 0.1464, 0.2474, 0.1002]], "relaxed_in": "r²SCAN", "starting_structure": "a calculated one, made by putting other elements into a structure from the Materials Project or the Crystallography Open Database and relaxing it with the learned potential PET-OMat"}, "values": {"refractive_index_at_long_wavelengths": 1.79, "electronic_permittivity": 3.2, "refractive_index_at_589_nm": 1.87, "refractive_index_at_589_nm_by_polarisation": {"nearly perpendicular to the ab plane": 1.79, "at 9° from a": 1.87, "at 13° from b": 1.95}, "birefringence_at_long_wavelengths": 0.099, "birefringence_at_589_nm": 0.153, "abbe_number": null, "onset_of_direct_absorption_at_1_per_μm_eV": 2.32, "onset_above_band_gap_eV": 0.13, "onset_of_direct_absorption_at_10_per_μm_eV": 2.48, "direct_absorption_at_589_nm_per_μm": 0, "efficiency_of_an_ideal_solar_cell_0.5_μm_thick_by_direct_absorption_percent": 9.4}, "ground_state": {"method": "r²SCAN", "program": "dft", "energy_above_hull_meV_per_atom": 33, "magnetic_order": "antiferromagnetic"}, "notes_on_the_results": {"notes": ["Every transition is moved up by 1.07 eV, which makes the least direct gap 2.30 eV, as in HSE06. The band gap in HSE06 is 2.19 eV, and without phonons nothing is absorbed between the two.", "The transition across r²SCAN's least direct gap is forbidden or nearly so: its Kane energy 2|p|²/m is under 0.01 eV. No transition at that point up to 3.0 eV higher has a mean Kane energy of 1 eV.", "Some polarisation reaches 1 per μm at 2.30 eV, and at 2.47 eV all of them do, a spread of 0.17 eV. The first polarisation lies at 35° from c and the last at 18° from c, 51° apart. In between, the strongest absorption falls back to 1.8 per μm, at 2.38 eV.", "Up to 9 eV, the mean ε₂, smoothed by 0.1 eV, has 5 peaks, of which the lowest in energy and the most prominent are 0.75 at 2.5 eV, 0.49 at 3.7 eV, 4.8 at 6.2 eV and 3.7 at 7.2 eV.", "The mean index doesn't rise from 656 nm to 486, where it is 1.84 and 1.67, so it has no Abbe number.", "Sunlight (AM1.5G) offers 10.8 mA/cm² above the band gap of 2.19 eV, of which a film 500 nm thick on a mirror, with no reflection at its front, absorbs 5.4 by direct transitions. With only the radiative loss of a perfect absorber with that gap, a film's efficiency would be 9.4%.", "The remaining notes are on the crystal's structure and ground state.", "Where a spin is spread over several atoms, as here, the gap in r²SCAN was typically about half of HSE06's in our tests."]}, "run_times": {"this_property": ["HSE06 single point with band energies (28 atoms, 18 k-points, bands at 8 k-points, spin-polarised): 89 s on 32 vCPUs (Intel Xeon).", "r²SCAN single point with independent-particle optics (28 atoms, 90 k-points, 235 bands, k·p interpolation between the k-points, spin-polarised): 2.7 min on 16 vCPUs (Intel Xeon).", "r²SCAN single point with independent-particle optics (28 atoms, 90 k-points, 1 k-point for the optics, 58 empty bands, spin-polarised): 60 s on 16 vCPUs (Intel Xeon).", "Together these used 1.8 vCPU-hours."]}}